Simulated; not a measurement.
{"formula": "YCo4Ge6", "space_group": "I-42m", "property": "plasma frequency and Fermi velocity", "method": {"name": "r²SCAN", "program": "The DFT code and BoltzTraP2 26.3.1", "known_error": "In our tests on 28 metals, its plasma frequencies missed the measured ones by 13% in the median and were mostly too high, most of all in the magnets Fe and FeSn, at 1.7 and 2.6 times the measured."}, "notes": ["BoltzTraP2 interpolated the bands from 126 irreducible k-points. The sums over the Fermi surface are at 300 K, without spin–orbit coupling. The plasma frequency is Drude's, unscreened. All electrons are taken to have one mean free path λ, which isn't calculated. Correlations that make electrons heavier are left out.", "The remaining notes are on the crystal's structure and ground state.", "r²SCAN puts the magnetic metals Cr, Fe and Co too low in energy beside many of their compounds, so one that has been made can seem unstable, most of all where that element is among its competing phases."], "values": {"plasma_frequency_eV": 2.73, "rms_fermi_velocity_1e5_m_per_s": 3.33, "resistivity_times_mean_free_path_1e-16_ohm_m2": 23.2, "lowest_plasma_frequency_eV": 1.65, "highest_plasma_frequency_eV": 3.13, "resistivity_times_mean_free_path_along_best_axis_1e-16_ohm_m2": 18.1, "resistivity_times_mean_free_path_along_worst_axis_1e-16_ohm_m2": 52.9}, "structure": {"cell": {"a": 6.238, "c": 8.497}, "sites": [["Y", "2a", 0, 0, 0], ["Co", "8i", 0.1747, 0.1747, 0.4142], ["Ge", "4c", 0, 0.5, 0], ["Ge", "8i", 0.1777, 0.1777, 0.6959]], "relaxed_in": "r²SCAN", "starting_structure": "a calculated one from the Alexandria database"}, "ground_state": {"method": "r²SCAN", "program": "dft", "energy_above_hull_meV_per_atom": 18, "magnetic_order": "none"}, "notes_on_the_results": {"notes": ["The plasma frequency is 3.13 eV in the ab plane and 1.65 along c, with a root mean square of 2.73. On their own k-mesh, these sums have 0.39 states per eV and atom at the Fermi level.", "The resistivity times λ is 18.1 × 10⁻¹⁶ Ω m² in the ab plane and 52.9 along c, with a harmonic mean of 23.2."]}, "run_times": {"this_property": ["r²SCAN single point with band energies (11 atoms, 7×7×7 k-mesh, bands at 50 k-points): 25 s on 4 vCPUs (AMD EPYC).", "r²SCAN single point with band energies, 2 runs (11 atoms, 7×7×7 k-mesh): 11 s (bands at 126 k-points) and 31 s (bands at 320 k-points) on 16 vCPUs (AMD EPYC).", "BoltzTraP2, band interpolation and Boltzmann transport, 2 runs (11 atoms, 4 bands): 4 s (50 irreducible k-points) and 4 s (126 irreducible k-points) on 4 vCPUs (AMD EPYC).", "Together these used 13 vCPU-minutes."]}}